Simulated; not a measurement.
{"formula": "Ca2YWO6", "space_group": "C2/m", "property": "relaxed structure and formation energy", "method": {"name": "r²SCAN+U (U = 3 eV on W)", "program": "dft", "known_error": "On oxides and halides with a U in our tests, it missed measured formation enthalpies by 0.03 eV per atom and volumes by 1% on average. Its competing phases and elements may have used any of our builds. Put on one zero, their energies agreed within 0.13 meV per atom in nine of ten, but about one magnetic run in fifty ended in another state."}, "notes": ["A learned potential took the relaxation's first steps, and DFT finished it. No distortion of lower symmetry was looked for, except any that an order of spins or orbitals brings, so the crystal may be unstable against one.", "The values with spin–orbit coupling rest on a further run, with no atom moved and the spins started along c. All the others leave it out.", "The hull is built from a list of measured and predicted phases of these elements, in the same method. Most of those were relaxed by a learned potential and then loosely by DFT, which in a few left the potential's cell as it was.", "The energies of the metals with a U, and of O₂, F₂ and Cl₂, each have a shift that is fitted to measured formation enthalpies.", "A label such as O1 counts that element's sites, in the structure's order.", "The formation energy is relative to fcc Ca, hcp Y (ferromagnetic in r²SCAN, unlike the real metal; the moments lower that metal by about 40 meV per Y atom), W's fitted energy and O₂'s fitted energy.", "Our list of phases has no other structure of this formula, so none was compared.", "Its gap is called direct or indirect in the zone of the magnetic cell, which is twice as large as the crystal's primitive cell and folds its bands.", "The formation energy isn't corrected for spin–orbit coupling.", "The gap in r²SCAN+U may be too narrow, but a U on Mo or W can also open a gap in a crystal that is really a metal.", "The magnetic orders were compared without spin–orbit coupling, which is strong on W, and can change which is lowest.", "r²SCAN+U can choose the wrong magnetic order, or give one to a crystal that really has none.", "A U can give moments to a compound with one d electron that really has none, as it does the metal SrVO₃, and VO₂, whose ions really pair."], "caution": "Some of these results are doubtful; see the notes after them.", "values": {"formation_energy_eV_per_atom": -3.124, "energy_above_hull_meV_per_atom": 83, "band_gap_eV": 1.54, "gap_is_direct": false, "least_direct_gap_eV": 1.63, "density_g_per_cm3": 5.64, "volume_Å3_per_atom": 13.22, "magnetic_order": "antiferromagnetic", "kind_of_order_is_decided_in_this_method": true, "net_moment_μB_per_formula_unit": 0.0, "band_gap_with_spin_orbit_eV": 1.52, "dimensions_of_bonding": 3, "is_polar": false, "nearest_neighbours_Å": {"W–O": 1.93, "Y–O": 2.2, "Ca–O": 2.37}, "neighbours": {"Ca": "7 O (5 at 2.37 to 2.40 and 2 at 3.03 Å) [5 more O at 3.30 to 3.40 Å]", "Y": "6 O (4 at 2.20 and 2 at 2.30 Å) [YO₆ octahedron, angles 86 to 94°]", "W": "6 O (2 at 1.93 and 4 at 2.01 Å) [WO₆ octahedron]", "O1": "1 W at 1.93 Å, 1 Y at 2.30 Å and 3 Ca (1 at 2.37 and 2 at 3.03 Å)", "O2": "1 W at 2.01 Å, 1 Y at 2.20 Å and 2 Ca at 2.39 and 2.40 Å"}, "shortest_distances_of_other_pairs_Å": {"Ca–W": 3.31, "Ca–Y": 3.34, "Ca–Ca": 3.81, "Y–W": 4.0}, "lowest_mixture_of_other_formulas": [{"formula": "Ca3WO6", "space_group": "R-3", "share_of_atoms": 0.667, "formation_energy_eV_per_atom": -3.064, "structure_is_from": "the Materials Project"}, {"formula": "Y6WO12", "space_group": "R-3", "share_of_atoms": 0.317, "formation_energy_eV_per_atom": -3.675, "structure_is_from": "the Materials Project"}, {"formula": "W", "share_of_atoms": 0.017}], "energy_above_that_mixture_meV_per_atom": 83}, "structure": {"cell": {"a": 9.744, "b": 5.799, "c": 5.704, "beta": 124.89}, "sites": [["Ca", "4i", 0.2479, 0, 0.7145], ["Y", "2a", 0, 0, 0], ["W", "2d", 0, 0.5, 0.5], ["O", "4i", 0.2755, 0, 0.1556], ["O", "8j", 0.0689, 0.2596, 0.3327]], "relaxed_in": "r²SCAN+U (U = 3 eV on W)", "before_relaxation": {"source": "a calculated one from the Alexandria database", "space_group": "C2/m", "cell": {"a": 9.891, "b": 5.879, "c": 5.757, "beta": 124.86}, "sites": [["Ca", "4i", 0.2485, 0, 0.7141], ["Y", "2a", 0, 0, 0], ["W", "2d", 0, 0.5, 0.5], ["O", "4i", 0.2737, 0, 0.1512], ["O", "8j", 0.0701, 0.2591, 0.3334]]}}, "notes_on_the_results": {"notes": ["Through its 7 O, Ca shares edges with 4 Ca, 3 Y and 3 W, and corners with 2 Ca, 1 Y and 1 W. Through its 6 O, Y shares edges with 6 Ca, and corners with 2 Ca and 6 W. Through its 6 O, W shares edges with 6 Ca, and corners with 2 Ca and 6 Y.", "The Ca₃WO₆ in the mixture lies 8 meV per atom below a measured form, which is in space group P2_1/c (COD 1563081).", "The lowest calculated mixture of competing phases rests on the fitted energy of W, with which that metal's compounds are usually off by 0.1 eV for each of its atoms, and seldom by over 0.3. Alloys and other metal-rich compounds of W are left out in r²SCAN+U, and one of them might lower the mixture.", "Occupations of the d shells' natural orbitals, out of 1 for each spin, with U = 3 eV on W: W, majority 0.97, 0.39, 0.35, 0.30, 0.29 and minority 0.37, 0.35, 0.27, 0.26, 0.21.", "The electrons with a U may settle in several states, and this is the lowest that a search found in this cell."]}, "run_times": {"relaxation_and_ground_state": ["The learned potential PET-MAD, first guess at the structure, which DFT may not use (10 atoms): 11 s on 4 vCPUs (Intel Xeon).", "r²SCAN+U single point, 10 runs: from 4 s (10 atoms, 4×4×4 k-mesh, light settings) to 20 s (20 atoms, 32 k-points, spin-polarised, light settings) on 4 vCPUs, summing to 1.9 min.", "r²SCAN+U single point, 5 runs (spin-polarised): from 10 s (20 atoms, 32 k-points, light settings) to 30 s (20 atoms, 192 k-points) on 16 vCPUs (AMD EPYC), summing to 78 s.", "r²SCAN+U search for the lowest filling of the orbitals, 2 runs (spin-polarised, light settings): 14 s (20 atoms, 12 k-points) and 79 s (10 atoms, 3×3×3 k-mesh) on 4 vCPUs (Intel Xeon).", "r²SCAN+U relaxation (10 atoms, 5×5×5 k-mesh, spin-polarised, 7 steps): 15 s on 16 vCPUs (AMD EPYC).", "r²SCAN+U single point with band energies, 3 runs (20 atoms, spin-polarised): from 9 s (24 k-points, bands at 13 k-points) to 47 s (192 k-points, bands at 100 k-points) on 16 vCPUs (AMD EPYC), summing to 84 s.", "r²SCAN+U+SOC single point with band energies (20 atoms, 24 k-points, bands at 13 k-points): 22 s on 16 vCPUs (AMD EPYC).", "Together these used 68 vCPU-minutes."]}}